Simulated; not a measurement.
{"formula": "C24H28F10N2O6", "space_group": "P-1", "property": "refractive index and optical absorption", "method": {"name": "r²SCAN+rVV10 by independent particles, moved to HSE06's gap, without excitons, local fields, phonons or spin–orbit coupling", "program": "dft", "known_error": "In our tests on three crystals of molecules or rare-gas atoms the refractive index was 6 to 9% too high, partly because their relaxed cells are denser than the measured ones."}, "notes": ["Local fields, which are strong in a molecule or a molecular ion, would lower the index most along its bonds, and can halve the birefringence, though they hardly changed a carbonate's.", "The onsets rest on HSE06's gap, which is too narrow in such crystals, and leave out excitons, which lower a real edge and so take back much of that error, or reverse it. In our two tests, that gap lay 0.3 and 0.4 eV above the measured edge of absorption.", "The remaining notes are on the crystal's structure and ground state.", "In a crystal of molecules, the gap in r²SCAN+rVV10 was typically 35 to 45% narrower than by G₀W₀ in our tests."], "structure": {"cell": {"a": 9.126, "b": 9.45, "c": 9.221, "alpha": 102.86, "beta": 105.74, "gamma": 115.25}, "sites": [["C", "2i", 0.0041, 0.2166, 0.4764], ["C", "2i", 0.0008, 0.427, 0.6829], ["C", "2i", 0.0774, 0.738, 0.4313], ["C", "2i", 0.1087, 0.936, 0.1373], ["C", "2i", 0.1676, 0.3374, 0.4905], ["C", "2i", 0.1628, 0.5463, 0.6898], ["C", "2i", 0.1966, 0.2582, 0.9624], ["C", "2i", 0.2446, 0.504, 0.596], ["C", "2i", 0.2756, 0.9579, 0.121], ["C", "2i", 0.3537, 0.4181, 0.0998], ["C", "2i", 0.4719, 0.8554, 0.1682], ["C", "2i", 0.4848, 0.7144, 0.2084], ["H", "2i", 0.0114, 0.4162, 0.1352], ["H", "2i", 0.0923, 0.0421, 0.126], ["H", "2i", 0.1184, 0.937, 0.2585], ["H", "2i", 0.1623, 0.6253, 0.2007], ["H", "2i", 0.1811, 0.2733, 0.8453], ["H", "2i", 0.2198, 0.1525, 0.9566], ["H", "2i", 0.2627, 0.9457, -0.0039], ["H", "2i", 0.3491, 0.4172, 0.2173], ["H", "2i", 0.388, 0.0851, 0.2065], ["H", "2i", 0.3828, 0.2668, 0.7721], ["H", "2i", 0.4201, 0.0213, 0.7358], ["H", "2i", 0.467, 0.7139, 0.3217], ["H", "2i", 0.482, 0.8508, 0.0514], ["H", "2i", 0.4772, 0.4248, 0.1001], ["O", "2i", 0.0391, 0.2208, 0.9861], ["O", "2i", 0.3044, 0.8315, 0.1568], ["O", "2i", 0.3494, 0.5595, 0.0758], ["N", "2i", 0.0835, 0.5313, 0.2288], ["F", "2i", 0.0769, 0.9442, 0.6291], ["F", "2i", 0.2399, 0.8568, 0.4543], ["F", "2i", 0.2485, 0.295, 0.4032], ["F", "2i", 0.2409, 0.7097, 0.7892], ["F", "2i", 0.3979, 0.6243, 0.6061]], "relaxed_in": "r²SCAN+rVV10", "starting_structure": "a measured one from the Crystallography Open Database"}, "values": {"refractive_index_at_long_wavelengths": 1.61, "electronic_permittivity": 2.6, "refractive_index_at_589_nm": 1.64, "refractive_index_at_589_nm_by_polarisation": {"at 43° from c": 1.49, "at 48° from b": 1.68, "at 30° from a": 1.73}, "birefringence_at_long_wavelengths": 0.216, "birefringence_at_589_nm": 0.242, "abbe_number": 33, "onset_of_direct_absorption_at_1_per_μm_eV": 4.96, "onset_above_band_gap_eV": 0.49, "onset_of_direct_absorption_at_10_per_μm_eV": 5.1, "direct_absorption_at_589_nm_per_μm": 0, "efficiency_of_an_ideal_solar_cell_0.5_μm_thick_by_direct_absorption_percent": 0.0}, "ground_state": {"method": "r²SCAN+rVV10", "program": "dft", "energy_above_hull_meV_per_atom": 365, "magnetic_order": "none"}, "notes_on_the_results": {"notes": ["Every transition is moved up by 0.99 eV, which makes the least direct gap 4.53 eV, as in HSE06. The band gap in HSE06 is 4.48 eV, and without phonons nothing is absorbed between the two.", "The transition across r²SCAN+rVV10's least direct gap, at Γ, is weak: its Kane energy 2|p|²/m is 0.03 eV, as a mean over polarisations. The first transition at that point whose mean Kane energy is 1 eV or more lies 0.99 eV higher.", "Direct absorption that is under 1 per μm, but can still matter in a thick piece, begins at the least direct gap of 4.53 eV.", "Some polarisation reaches 1 per μm at 4.74 eV, and at 5.44 eV all of them do, a spread of 0.70 eV. The first polarisation lies at 24° from c and the last at 43° from b, 57° apart. In between, the strongest absorption falls back to 0.76 per μm, at 4.88 eV.", "Up to 12 eV, the mean ε₂, smoothed by 0.1 eV, has peaks of 3.7 at 5.5 eV, 2.5 at 6.3 eV, 0.83 at 8.0 eV and 0.92 at 9.6 eV.", "The remaining notes are on the crystal's structure and ground state.", "Its volume ends 10% smaller and its cell's c ends 7% shorter than in the measured structure from which it began. The calculation leaves out thermal and zero-point expansion."]}, "run_times": {"this_property": ["HSE06 single point with band energies (70 atoms, 8 k-points, bands at 5 k-points): 49 s on 16 vCPUs (Intel Xeon).", "r²SCAN+rVV10 single point with independent-particle optics (70 atoms, 3×3×3 k-mesh, 281 bands, k·p interpolation between the k-points): 2.8 min on 16 vCPUs (Intel Xeon).", "r²SCAN+rVV10 single point with independent-particle optics (70 atoms, 3×3×3 k-mesh, 1 k-point for the optics, 103 empty bands): 51 s on 16 vCPUs (AMD EPYC).", "Together these used 71 vCPU-minutes."]}}